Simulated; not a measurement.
{"formula": "SrYAgSeS2", "space_group": "Cmcm", "property": "refractive index and optical absorption", "method": {"name": "r²SCAN by independent particles, moved to HSE06's gap, without excitons, local fields, phonons or spin–orbit coupling", "program": "dft", "known_error": "In our tests on 54 crystals with direct gaps over 1.2 eV, it missed the refractive index measured below the gap by 3% on average, while Abbe numbers were about a quarter too high, and absorption near the edge was often only half the measured."}, "notes": ["The onsets share the error of HSE06's gap. In our tests on 80 compounds of Cu or Ag, HSE06 missed the measured gap by 0.35 eV on average, and was usually too narrow.", "Coordinates of k are in the reciprocal axes of the conventional cell.", "The remaining notes are on the crystal's structure and ground state.", "r²SCAN puts Cu's and Ag's filled d levels too high, so such a compound's gap is typically 0.6 to 1.1 eV too narrow, and can close."], "caution": "Some of these results are doubtful; see the notes after them.", "structure": {"cell": {"a": 4.06, "b": 13.579, "c": 10.621}, "sites": [["Ag", "4c", 0, 0.4747, 0.25], ["Sr", "4c", 0, 0.765, 0.25], ["Y", "4a", 0, 0, 0], ["Se", "4c", 0, 0.0961, 0.25], ["S", "8f", 0, 0.3667, 0.0605]], "relaxed_in": "r²SCAN", "starting_structure": "a calculated one from the Open Quantum Materials Database"}, "values": {"refractive_index_at_long_wavelengths": 2.43, "electronic_permittivity": 5.92, "refractive_index_at_589_nm": 2.59, "refractive_index_at_589_nm_by_polarisation": {"along a": 2.61, "along b": 2.56, "along c": 2.6}, "birefringence_at_long_wavelengths": 0.04, "birefringence_at_589_nm": 0.051, "abbe_number": null, "onset_of_direct_absorption_at_1_per_μm_eV": 2.73, "onset_above_band_gap_eV": 0.28, "onset_of_direct_absorption_at_10_per_μm_eV": 3.75, "direct_absorption_at_589_nm_per_μm": 0, "efficiency_of_an_ideal_solar_cell_0.5_μm_thick_by_direct_absorption_percent": 6.7}, "ground_state": {"method": "r²SCAN", "program": "dft", "energy_above_hull_meV_per_atom": 70, "magnetic_order": "none"}, "notes_on_the_results": {"notes": ["Every transition is moved up by 0.52 eV, which makes the least direct gap 2.57 eV, as in HSE06. The band gap in HSE06 is 2.45 eV, and without phonons nothing is absorbed between the two.", "The transition across r²SCAN's least direct gap, at the zone-boundary point k = (0, 1, 0), is weak: its Kane energy 2|p|²/m is 0.23 eV, as a mean over polarisations (0.04 along a, 0.00 along b and 0.66 along c). That is summed over the 2 transitions within about 0.03 eV of the lowest. The first transition at that point whose mean Kane energy is 1 eV or more lies 1.61 eV higher.", "Some polarisation reaches 1 per μm at 2.66 eV, and each has done so by 3.11 eV. But they don't all reach it at once until 3.27 eV. By axis, it is first reached at 2.68 eV along a, 3.10 eV along b and 2.66 eV along c.", "Up to 10 eV, the mean ε₂, smoothed by 0.1 eV, has peaks of 11 at 4.4 eV, 8.1 at 5.5 eV and 7.2 at 6.8 eV.", "The mean index rises by 0.1470 from 656 to 486 nm, for an Abbe number of 10.8, which doesn't count, since the crystal absorbs at or near those wavelengths.", "Sunlight (AM1.5G) offers 6.8 mA/cm² above the band gap of 2.45 eV, of which a film 500 nm thick on a mirror, with no reflection at its front, absorbs 3.4 by direct transitions. With only the radiative loss of a perfect absorber with that gap, a film's efficiency would be 6.7%.", "Spin–orbit coupling, which is left out, narrows the band gap by 0.05 eV, and may move the onsets by as much."]}, "run_times": {"this_property": ["HSE06 single point with band energies (12 atoms, 48 k-points, bands at 1 k-point): 19 s on 16 vCPUs (AMD EPYC).", "r²SCAN single point with independent-particle optics (12 atoms, 81 k-points, 142 bands, k·p interpolation between the k-points): 94 s on 4 vCPUs (AMD EPYC).", "r²SCAN single point with independent-particle optics (12 atoms, 81 k-points, 1 k-point for the optics, 42 empty bands): 24 s on 4 vCPUs (AMD EPYC).", "Together these used 13 vCPU-minutes."]}}